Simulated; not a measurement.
{"formula": "Pd4Cu4Au", "space_group": "I4/mmm", "property": "optical response and colour of a metal", "method": {"name": "r²SCAN", "program": "dft", "known_error": "In our tests on 21 metals, its reflectance near 633 nm missed the measured one by 4 percentage points in the median, but by 19 to 28 in copper, TiN and AuAl₂, and in an earlier test by 38 in VN."}, "notes": ["The spectrum is that of independent particles, without local fields or spin–orbit coupling. The free electrons' damping isn't calculated, but taken as 0.1 eV. The transitions between bands are smeared by 0.1 eV, and their lifetimes, which would smooth peaks and dips, are left out.", "A reflectance is a flat surface's at normal incidence, and the colour is that of its mirror reflection in daylight. They and ε are means over polarisations. The film is free-standing and has that mean ε, and the sunlight is AM1.5G. The sphere is far smaller than the wavelength, and a value for a range is a mean over photon energy.", "r²SCAN puts the filled d bands of Cu too high, so any transitions from them begin too low, in a true metal by some tenths of an eV.", "The lowest plasmon is taken as the first energy at which ε₁ rises through zero with an ε₂ under 2, or under 5 if that zero is sharp."], "structure": {"cell": {"a": 8.013, "c": 3.867}, "sites": [["Pd", "8h", 0.3289, 0.3289, 0], ["Cu", "8i", 0.3429, 0, 0], ["Au", "2a", 0, 0, 0]], "relaxed_in": "r²SCAN", "starting_structure": "a calculated one from the Alexandria database"}, "values": {"unscreened_plasma_energy_of_free_electrons_eV": 6.49, "least_unscreened_plasma_energy_over_polarisations_eV": 6.27, "polarisation_of_plasmon_and_onset": "none, as they are those of the mean ε", "lowest_plasmon_eV": null, "interband_onset_eV": null, "reflectance_percent": {"450 nm": 55, "550 nm": 62, "633 nm": 67, "650 nm": 67}, "permittivity_at_633_nm": {"ε1": -11, "ε2": 17}, "interband_ε2": {"0.5 eV": 33, "0.75 eV": 28, "1 eV": 28, "1.25 eV": 25, "1.5 eV": 23, "2 eV": 15, "3 eV": 9.6, "5 eV": 5.5}, "plasmonic_quality_−ε1/ε2_at_633_nm": 0.67, "colour_CIELAB": {"L*": 83, "a*": 1, "b*": 7, "C*": 7}, "sunlight_absorbed_by_an_opaque_piece_percent": 31, "daylight_through_a_10_nm_film_percent": 29, "width_of_hyperbolic_range_eV": 0.0, "absorption_of_a_small_sphere_in_water_um2_per_um3": {"400 to 700 nm": 21, "700 to 1350 nm": 4.4}, "mean_interband_ε2_from_800_to_2500_nm": 27}, "ground_state": {"method": "r²SCAN", "program": "dft", "energy_above_hull_meV_per_atom": 51, "magnetic_order": "none"}, "notes_on_the_results": {"notes": ["The free electrons' plasma energy is 6.49 eV (6.3 across c and 6.9 along c). The mean ε₁ first rises through zero at 7.51 eV, but with an ε₂ of 2.6 that is too damped to count as a plasmon. With such a loss a zero counts only if its width is under a fifth of its energy, and this one's width is 6.60 eV. The mean ε has no plasmon up to 24 eV.", "The mean ε₂ of the transitions between bands is already over 1 at 0.3 eV, the lowest energy that is looked at, so no onset is given.", "At 633 nm, depending on the polarisation, it reflects 66% across c and 69% along c, a contrast of 3 points.", "The absorption of a small sphere of it in water has no strong, clear peak between 0.5 and 5 eV, but rises to 86 μm² per μm³ by 5 eV. The sphere's plasmon needs ε₁ near −3.5 and a small ε₂.", "From 7.43 eV to 7.78 eV, ε₁ is negative for one polarisation and positive for another. But to count as hyperbolic it has to be larger in size than ε₂ in both, and no such range is 0.05 eV wide. Within that stretch it comes nearest at 7.56 eV, where ε is 0.13 + 2.6i across c and −0.13 + 2.7i along c."]}, "run_times": {"this_property": ["r²SCAN single point with independent-particle optics (9 atoms, 648 k-points, 145 bands, k·p interpolation between the k-points): 2.2 min on 4 vCPUs (AMD EPYC)."]}}